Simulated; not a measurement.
{"material": "Ru₂B₃ on AlN(000-1)", "family": "contacts to nitride semiconductors", "design": {"semiconductor": "AlN", "face": "(000-1)", "contact": "Ru2B3"}, "name": "Ru₂B₃ on AlN(000-1)", "semiconductor": "AlN", "semiconductor_face": "(000-1)", "contact": "Ru2B3", "contact_structure": "relaxed from COD 1510952", "contact_space_group": "P6_3/mmc", "spin": "none, so any magnetic order is left out", "terminating_element": null, "segregated_element": null, "method": "Periodic cells of alternating semiconductor and contact, each with two interfaces and its own orientation of the contact, which takes the strain. The learned potential PET-MAD chose each cell's endings and arrangement. Our DFT code then relaxed all but the semiconductor's middle in r²SCAN (PAW, 480 eV). A barrier joins r²SCAN's Fermi level to the bulk's HSE06 band edges through the electrostatic potential in that middle, with spin–orbit coupling in the valence edge. It is the named face's, and the interface energy is the mean of that face's and the opposite one's. The interface energy is against the bulk semiconductor and the strained contact, whose strain energy is the learned potential's, at the chemical potentials given, which are in the middle of any range that is left free, and against the pure element for any added atoms. That with no reservoir has each cell at the potentials that favour it least, of those that the two crystals allow. A relaxation has settled once its forces are under 0.12 eV/Å and the next step promises under 0.03 eV, or once they are under 0.35 eV/Å and two steps have gained under 0.03 eV.", "check_against_measurements": {"summary": "This method failed its comparison with measurements on such contacts. Against published electron barriers of 13 contacts on GaN and AlN, it was 1.16 eV off (root mean square), though studies of n-type and p-type layers differ by more than that among themselves. Within one study, the difference between two contacts was 1.00 eV off, which is worse than the 0.42 eV of predicting none. AlGaN₂, BN, most compounds and interface energies are unchecked. That comparison came before the search was made to favour stoichiometric faces, and a rerun of most of its cases was still worse than predicting none. The calculated gaps of GaN and AlN are 3.15 and 5.61 eV, against a measured 3.43 (Liu et al., MRS Proceedings) and 6.02 (Physical Review B 82, 075208, 2010). So these values are this method's, and aren't known to be a real contact's.", "properties": {}}, "notes": ["with one cell, the barrier is that of the arrangement found, and another search could give a different one", "on this polar face the barrier is rough, as the potential's slope in the semiconductor's middle is followed in a straight line to the face", "every interface is clean and at 0 K; the search lets the outer 3 to 4 Å of each crystal mix, which for a reactive metal can take up most or all of the contact, as that may be only 11 Å thick", "the search is short and can miss the lowest arrangement, and the barriers have no image lowering or band bending", "the k-mesh is shifted to leave out the zone's centre, so states at a band's very edge aren't sampled; a negative barrier means that the Fermi level lies in the band, and its size is rough", "VASP supplied the band edges' small steps from the k-mesh to the true extrema, and the spin–orbit shift", "in choosing the cells, any more or less N than a stoichiometric face has was priced at whichever end of the semiconductor's range of chemical potentials favours it least", "the search could add or remove outer atoms, so the element that meets the contact needn't be the one that usually ends this face"], "electron_barrier_eV": 2.57, "hole_barrier_eV": 3.03, "hse06_band_gap_eV": 5.61, "interface_energy_J_per_m2": 1.86, "interface_energy_with_no_reservoir_J_per_m2": 1.86, "values_are": "means over the cells", "cells_without_a_result": 0, "barrier_standard_error_eV": 0.27, "barrier_standard_error_is": "from the 0.27 eV by which such a contact's cells usually scatter", "chemical_potentials_against_the_elements_eV": {"Al": -1.63, "N": -1.63, "Ru": -0.45, "B": -0.3}, "cells": [{"contact_face": "(0001)", "contact_strains_percent": [6.8, 6.8], "area_angstrom2": 25.1, "formula": "Al27B27N27Ru18", "electron_barrier_eV": 2.57, "hole_barrier_eV": 3.03, "interface_energy_J_per_m2": 1.86, "rough_electron_barrier_at_the_opposite_face_eV": 1.3, "k_mesh": [6, 6, 1], "largest_force_eV_per_angstrom": 0.057, "relaxation_settled": true, "thickest_mixed_layer_angstrom": 0.0, "contact_atoms": 45, "contact_atoms_over_3.6_angstrom_from_the_semiconductors": 33, "structure_from_the_learned_potential": {"lattice_angstrom": [[4.659, 2.69, 0.0], [-4.659, 2.69, 0.0], [-3.106, -0.002, 41.236]], "species": ["B", "B", "B", "B", "B", "B", "Ru", "Ru", "Ru", "Al", "Al", "Al", "N", "N", "N", "Al", "Al", "Al", "N", "N", "N", "Al", "Al", "Al", "N", "N", "N", "Al", "Al", "Al", "N", "N", "N", "Al", "Al", "Al", "N", "N", "N", "Al", "Al", "Al", "N", "N", "N", "Al", "Al", "Al", "N", "N", "N", "Al", "Al", "Al", "N", "N", "N", "Al", "Al", "Al", "N", "N", "N", "B", "B", "B", "Ru", "Ru", "Ru", "B", "B", "B", "B", "B", "B", "Ru", "Ru", "Ru", "B", "B", "B", "Ru", "Ru", "Ru", "B", "B", "B", "B", "B", "B", "Ru", "Ru", "Ru", "B", "B", "B", "Ru", "Ru", "Ru"], "cartesian_positions_angstrom": [[3.107, 3.585, -14.318], [-3.105, 3.585, -14.318], [0.001, 3.585, -14.318], [1.553, 2.689, -13.524], [0.0, 5.379, -13.524], [-1.553, 2.689, -13.524], [-3.107, 3.586, -12.24], [3.105, 3.586, -12.24], [-0.001, 3.586, -12.24], [-1.552, 2.689, -10.249], [1.554, 2.689, -10.249], [4.66, 2.689, -10.249], [0.0, 3.586, -9.666], [1.553, 0.896, -9.666], [3.106, 3.586, -9.666], [0.001, 3.586, -7.728], [-1.552, 0.896, -7.728], [1.554, 0.896, -7.728], [-1.552, 2.689, -7.184], [1.554, 2.689, -7.184], [-4.658, 2.689, -7.184], [-1.552, 2.689, -5.257], [0.001, -0.0, -5.257], [1.554, 2.69, -5.257], [1.553, 0.896, -4.695], [-1.553, 0.896, -4.695], [0.0, 3.586, -4.695], [1.553, 0.897, -2.781], [-1.553, 0.897, -2.781], [0.0, 3.586, -2.781], [-1.553, 2.69, -2.193], [0.0, 0.0, -2.193], [1.553, 2.69, -2.193], [-1.553, 2.69, -0.294], [0.0, 0.0, -0.294], [1.553, 2.69, -0.294], [1.553, 0.897, 0.294], [-1.553, 0.897, 0.294], [0.0, 3.586, 0.294], [1.553, 0.897, 2.193], [-1.553, 0.897, 2.193], [0.0, 3.586, 2.193], [-1.553, 2.69, 2.781], [0.0, 0.0, 2.781], [1.553, 2.69, 2.781], [-1.552, 2.69, 4.668], [0.001, 0.0, 4.668], [1.554, 2.69, 4.668], [1.553, 0.896, 5.285], [-1.553, 0.896, 5.285], [0.0, 3.586, 5.285], [-1.553, 0.897, 7.165], [1.553, 0.897, 7.165], [-0.0, 3.587, 7.165], [-1.553, 2.69, 7.797], [1.553, 2.69, 7.797], [-4.659, 2.69, 7.797], [1.555, 2.69, 9.674], [-1.551, 2.689, 9.674], [-4.657, 2.689, 9.674], [0.001, 3.585, 10.238], [-1.552, 0.895, 10.238], [-3.104, 3.585, 10.237], [0.001, 3.583, 11.701], [3.107, 3.583, 11.701], [-3.105, 3.583, 11.701], [-1.551, 2.687, 13.068], [1.555, 2.687, 13.068], [-4.657, 2.687, 13.068], [0.002, 3.585, 14.441], [-3.104, 3.585, 14.441], [-1.551, 0.896, 14.441], [-4.657, 2.689, 15.221], [1.555, 2.689, 15.221], [-1.551, 2.689, 15.221], [-1.552, 0.894, 16.569], [0.001, 3.584, 16.569], [-3.105, 3.584, 16.569], [-4.658, 2.688, 17.943], [1.554, 2.688, 17.943], [-1.552, 2.688, 17.943], [3.105, 3.584, 19.318], [-0.001, 3.584, 19.318], [-3.107, 3.584, 19.318], [-0.001, 5.376, 20.669], [1.552, 2.686, 20.669], [-1.554, 2.686, 20.669], [3.105, 3.582, 21.457], [-0.001, 3.582, 21.457], [-3.107, 3.582, 21.457], [-0.001, 5.374, 22.81], [1.552, 2.684, 22.81], [-1.554, 2.684, 22.81], [-1.552, 0.893, 24.188], [0.0, 3.583, 24.188], [-3.105, 3.583, 24.188], [0.001, 5.375, 25.57], [1.554, 2.685, 25.57], [-1.552, 2.685, 25.57]]}, "structure_relaxed_in_r2scan": {"lattice_angstrom": [[4.659, 2.69, 0.0], [-4.659, 2.69, 0.0], [-3.106, 0.0, 41.19]], "species": ["B", "B", "B", "B", "B", "B", "Ru", "Ru", "Ru", "Al", "Al", "Al", "N", "N", "N", "Al", "Al", "Al", "N", "N", "N", "Al", "Al", "Al", "N", "N", "N", "Al", "Al", "Al", "N", "N", "N", "Al", "Al", "Al", "N", "N", "N", "Al", "Al", "Al", "N", "N", "N", "Al", "Al", "Al", "N", "N", "N", "Al", "Al", "Al", "N", "N", "N", "Al", "Al", "Al", "N", "N", "N", "B", "B", "B", "Ru", "Ru", "Ru", "B", "B", "B", "B", "B", "B", "Ru", "Ru", "Ru", "B", "B", "B", "Ru", "Ru", "Ru", "B", "B", "B", "B", "B", "B", "Ru", "Ru", "Ru", "B", "B", "B", "Ru", "Ru", "Ru"], "cartesian_positions_angstrom": [[3.106, 3.585, -14.327], [-3.106, 3.585, -14.327], [-0.0, 3.585, -14.327], [1.553, 2.688, -13.509], [-0.0, 5.378, -13.509], [-1.553, 2.688, -13.509], [-3.106, 3.588, -12.211], [3.106, 3.588, -12.211], [-0.0, 3.588, -12.211], [-1.553, 2.689, -10.281], [1.553, 2.689, -10.281], [4.659, 2.689, -10.281], [-0.0, 3.586, -9.663], [1.553, 0.896, -9.663], [3.106, 3.586, -9.663], [-0.0, 3.586, -7.758], [-1.553, 0.896, -7.758], [1.553, 0.896, -7.758], [-1.553, 2.69, -7.176], [1.553, 2.69, -7.176], [-4.659, 2.69, -7.176], [-1.553, 2.69, -5.268], [-0.0, 0.0, -5.268], [1.553, 2.69, -5.268], [1.553, 0.896, -4.686], [-1.553, 0.896, -4.686], [-0.0, 3.586, -4.686], [1.553, 0.897, -2.781], [-1.553, 0.897, -2.781], [0.0, 3.586, -2.781], [-1.553, 2.69, -2.193], [0.0, 0.0, -2.193], [1.553, 2.69, -2.193], [-1.553, 2.69, -0.294], [0.0, 0.0, -0.294], [1.553, 2.69, -0.294], [1.553, 0.897, 0.294], [-1.553, 0.897, 0.294], [0.0, 3.586, 0.294], [1.553, 0.897, 2.193], [-1.553, 0.897, 2.193], [0.0, 3.586, 2.193], [-1.553, 2.69, 2.781], [0.0, 0.0, 2.781], [1.553, 2.69, 2.781], [-1.553, 2.689, 4.686], [0.0, -0.0, 4.686], [1.553, 2.69, 4.686], [1.553, 0.896, 5.267], [-1.553, 0.896, 5.267], [0.0, 3.586, 5.267], [-1.553, 0.896, 7.173], [1.553, 0.896, 7.173], [0.0, 3.586, 7.173], [-1.552, 2.689, 7.759], [1.553, 2.689, 7.759], [-4.659, 2.689, 7.759], [1.553, 2.689, 9.672], [-1.553, 2.689, 9.672], [-4.658, 2.689, 9.672], [0.0, 3.585, 10.184], [-1.552, 0.896, 10.184], [-3.106, 3.586, 10.184], [0.0, 3.586, 11.671], [3.106, 3.586, 11.671], [-3.106, 3.586, 11.671], [-1.552, 2.687, 13.054], [1.554, 2.687, 13.054], [-4.658, 2.687, 13.054], [0.001, 3.586, 14.419], [-3.105, 3.586, 14.419], [-1.552, 0.896, 14.419], [-4.658, 2.688, 15.204], [1.554, 2.688, 15.204], [-1.552, 2.688, 15.204], [-1.552, 0.896, 16.576], [0.0, 3.586, 16.576], [-3.105, 3.586, 16.576], [-4.659, 2.689, 17.921], [1.553, 2.689, 17.921], [-1.553, 2.689, 17.921], [3.106, 3.585, 19.329], [0.0, 3.585, 19.329], [-3.106, 3.585, 19.329], [0.0, 5.377, 20.656], [1.553, 2.687, 20.656], [-1.553, 2.687, 20.656], [3.106, 3.583, 21.479], [0.0, 3.583, 21.479], [-3.106, 3.583, 21.479], [0.0, 5.376, 22.809], [1.553, 2.686, 22.809], [-1.553, 2.686, 22.809], [-1.553, 0.891, 24.173], [0.0, 3.581, 24.173], [-3.106, 3.581, 24.173], [0.0, 5.378, 25.56], [1.553, 2.688, 25.56], [-1.553, 2.688, 25.56]]}}], "run_times": ["structure search with the learned potential PET-MAD, 3 runs (99 to 245 atoms): 621 to 1,372 s each on 16 vCPUs (AMD EPYC, Intel Xeon).", "r²SCAN relaxation in our DFT code (99 atoms): 162 s on 16 vCPUs (Intel Xeon).", "r²SCAN single point in our DFT code (99 atoms): 273 s on 16 vCPUs (Intel Xeon)."]}